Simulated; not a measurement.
{"film": "amorphous In₂O₃", "defect": "an oxygen vacancy", "method": "Plane-wave PAW DFT in VASP 6.6.1, with the potentials In_d, Ga_d_GW, Zn, O and H, at 450 eV, in a periodic amorphous cell of about 72 metal atoms, made self-consistent at the one k-point (¼, ¼, ¼). Each run begins with a rough one in PBEsol, which in a charged cell gives a BRMIX warning, as it starts from neutral atoms. Every run is a single point at a structure that r²SCAN relaxed in our DFT code, in a cell that a learned potential had quenched. A defect's structure is a minimum from a search about one site. It needn't be the lowest there, nor its charge the stable one. The cell has one defect for about 100 O, and a uniform background cancels any charge. Its O are matched to the perfect film's by the least movement, which also names any vacant site, and a distance from the defect is from the nearest of that site and its H. r²SCAN and LAK are meta-GGAs, and HSE06 is a screened hybrid. A quadrupole coupling, as NMR sees it, is C_Q = eQV_zz/h, where V_zz is the largest principal value in size of the electric field gradient at the nucleus, with the atoms at rest and no spin. η is that tensor's asymmetry, from 0 to 1, and near 1 the sign of C_Q means little. Q is 2.85783 for ²H, −25.58 for ¹⁷O, 772 for ¹¹⁵In, 107 for ⁷¹Ga and 122 for ⁶⁷Zn, in mb (Pyykkö, Mol. Phys. 116, 1328, 2018), the last good to 8%. The cores are frozen, so their polarisation is left out. The atoms described are any H, any hydroxyl's O, the nearest metal to any H on metal and, where electrons are trapped, the nearby metal or pair of metals whose spheres gain most s electrons in r²SCAN. Beside an H, those must also match the metals that hold the electrons in our DFT code. If that leaves no O or no metal, the most changed one is added, which is that within 4 Å whose 1s level the defect moves most, up or down. In, Ga and Zn count as bonded to O within 2.65, 2.35 and 2.5 Å, and to H within 2.45, 2.2 and 2.25, and H to O within 1.3.", "film's_making": "The film is modelled by 7 cubic, periodic and stoichiometric cells of 180 atoms, with no surface and no hydrogen of their own. A learned potential cooled each from a melt, at 30 K/ps from 1,900 to 700 K, at no pressure. Most compositions were cooled more slowly, but those like this one then tend to crystallise. 5 more of this film's cells were dropped for beginning to crystallise. r²SCAN relaxed the cells to zero pressure, though a cube keeps a shear stress of about 1 GPa, and aged them: it put a vacancy (neutral, and +2) or a proton at each O, or a hydride beside each metal atom, relaxed, undid that and relaxed again, and kept any form that was over 0.04 eV lower with no O–O or metal–metal bond. A wider search can still find lower ones. A sputtered or ALD film isn't made so, and its structure may differ.", "known_errors": "Against PySCF's r²SCAN with all electrons in 11 small molecules, the gradients at In, Ga and Zn were on average 10 to 12% too small with the usual potentials, and 2 to 4% with semicore ones, which free the next s and p shells. With either they were about 4% too small at O, and 3% too large at H. In four cells of amorphous InGaZnO₄, semicore potentials raised In's by 10%, Ga's by 9% and Zn's by 4%. No value here is corrected for that. In five defects' cells with the usual potentials, a cutoff of 600 eV or four k-points moved an element's in r²SCAN by under 1% on average. No larger cell was tried, and no second code has repeated a film.", "lab_check": "Against seven measured couplings of Zn, Ga and O in crystalline oxides and hydroxides, r²SCAN's median miss was 20%, which misses our bar of 15%, LAK's 20% and HSE06's 18%. r²SCAN's were 20 to 26% too small at three Ga, 43% at the one Zn, and up to 17% too large at three O. With semicore potentials, which we tried afterwards, its median miss was 18%. We found none at In or H, or in a film.", "series": "Quadrupole couplings: oxygen vacancies in amorphous In₂O₃", "cell": {"name": "cell 7, site 157", "atoms_with_no_defect": "In72 O108", "side_Å": 13.59, "film's_density_g/cm³": 6.77}, "charge": "+2", "metals_about_the_vacant_site_in_the_perfect_film": "In3", "atoms_within_4_Å_of_the_defect_or_described_below,_by_their_numbers_in_this_cell,_xyz_in_Å": "the vacant site: 0.00 0.00 0.00; O 83: -0.41 1.49 -0.61; In 50: 0.33 1.94 1.21; In 35: -2.11 0.56 -1.06; O 81: -2.68 -0.84 0.30; O 128: -0.84 1.15 2.72; O 148: 2.31 -1.72 1.41; In 25: -1.86 -2.05 1.77; O 79: 2.13 1.42 2.10; O 96: 1.01 0.72 -3.08; In 56: 0.70 2.54 -2.11; O 103: 1.69 3.10 -0.24; O 173: -1.97 0.13 -3.05; O 163: -0.95 -3.63 0.56; O 144: -0.47 -1.98 3.27; O 139: 0.04 -2.61 -2.97; In 24: 3.16 -2.42 -0.30", "about_this_form": ["The film doesn't go back once this defect is undone, so its changes include a lasting rearrangement."], "nuclei": [{"nucleus": "¹⁷O of atom 81", "is": "the most changed O within 4 Å", "neighbours_(and_how_many_O_each_metal_has)": "In at 2.04 Å (4 O), In at 2.07 Å (5 O), In at 2.13 Å (5 O)", "from_the_defect_Å": 2.83, "in_the_perfect_film": "In at 2.07 Å (5 O), In at 2.08 Å (5 O), In at 2.11 Å (4 O)", "moved_from_there_Å": 0.14, "in_the_perfect_film_in_r²SCAN": {"C_Q_MHz": 4.75, "η": 0.38}, "C_Q_MHz": {"r²SCAN": 4.85, "LAK": 4.42, "HSE06": 5.12}, "η": {"r²SCAN": 0.77, "LAK": 0.75, "HSE06": 0.78}}, {"nucleus": "¹¹⁵In of atom 25", "is": "the most changed metal within 4 Å", "neighbours": "O at 2.04, 2.07, 2.19, 2.19 and 2.30 Å; nearest metal In at 3.01 Å", "from_the_defect_Å": 3.29, "in_the_perfect_film": "O at 2.03, 2.09, 2.09 and 2.11 Å; nearest metal In at 3.16 Å", "moved_from_there_Å": 1.4, "in_the_perfect_film_in_r²SCAN": {"C_Q_MHz": -280, "η": 0.79}, "C_Q_MHz": {"r²SCAN": 288, "LAK": 284, "HSE06": 302}, "η": {"r²SCAN": 0.83, "LAK": 0.83, "HSE06": 0.83}}], "other_atoms_within_4_Å": {"columns": "the atom (and its neighbours), its distance from the defect in Å, C_Q in MHz in the perfect film in r²SCAN, the same here in r²SCAN, LAK and HSE06, and η here in r²SCAN", "rows": ["O 83 (In3, was In4) 1.66 1.48 5.06 4.43 5.40 0.22", "In 50 (5 O, was 6 O) 2.31 93 215 212 228 0.96", "In 35 (4 O, was 5 O) 2.43 170 129 128 137 0.24", "O 128 (In3) 3.07 4.30 4.12 3.76 4.43 0.21", "O 148 (In3) 3.20 4.33 4.87 4.44 5.15 0.60", "O 79 (In3) 3.31 3.82 4.04 3.56 4.38 0.59", "O 96 (In3) 3.32 5.46 5.48 4.92 5.80 0.58", "In 56 (5 O) 3.37 191 185 183 195 0.59", "O 103 (In4) 3.54 2.46 2.62 2.51 2.70 0.40", "O 173 (In4) 3.64 -2.15 -2.02 -1.89 -2.12 0.79", "O 163 (In3) 3.80 3.47 3.75 3.49 4.04 0.81", "O 144 (In4) 3.85 -2.77 -2.47 -2.24 -2.64 0.42", "O 139 (In3) 3.95 5.48 5.46 4.90 5.82 0.43", "In 24 (4 O) 3.99 259 264 258 277 0.83"]}, "run_times": ["r²SCAN ground state, with core levels and field gradients, in VASP, 2 runs (179 to 180 atoms): 506 to 522 s each on 16 vCPUs (Intel Xeon).", "LAK ground state, with core levels and field gradients, in VASP (179 atoms): 1,089 s on 16 vCPUs (AMD EPYC).", "HSE06 ground state, with core levels and field gradients, in VASP (179 atoms): 3,270 s on 16 vCPUs (Intel Xeon)."]}